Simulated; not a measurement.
{"series": "Guests put into the same voids of amorphous MoN, in which only the guest changes", "guest": "Au", "host": "amorphous MoN", "what": "One extra Au atom, put in turn into each cell's roomiest void and the roomiest that lies 4.5 Å or more from that, and the lowest way that was found out of the place in which it comes to rest. That can be the site of a host atom, which it has pushed away. These are single hops, often uphill or with neighbours moving too, and not a path across the film.", "method": "Plane-wave PAW DFT in our DFT code, in neutral cells at the host's own lattice, with a Gaussian smearing of 0.1 eV and no vibrational terms. r²SCAN relaxed the atoms to about 0.025 eV/Å, and ran climbing-image elastic bands to 0.06, at the one k-point (¼, ¼, ¼) and without the program's default test that a top has only one unstable direction. Its energies are single points with a search for lower electronic states, on a shifted 2×2×2 mesh, with a smooth cutoff centred on 510 eV, and are extrapolated to no smearing. PBEsol and RPBE have the same structures, scaled to the host's volume in that functional, with no relaxation or search of their own, so a very low barrier can come out negative. They start from r²SCAN's state, or for a foreign guest from V to Ni afresh, with a moment on it.", "search": "The learned potential PET-MAD-S 1.6 let the guest fall, up to six times, to any lower state that it found within 2 Å or behind a barrier under 0.3 eV. It then pulled it in up to 16 directions until it rested in a well 2 Å or more away, and relaxed up to six of those paths. r²SCAN ran up to four of the lowest. From r²SCAN's start, another learned potential then made bands to up to 32 points around the guest, and r²SCAN ran up to three of the lowest. Where r²SCAN met a lower start, both searches proposed again from there, for up to six rounds in all. r²SCAN's lowest band from the last start that moves the guest 1.8 Å or more is given, with any that ends in a well preferred. In 2 of the voids a like guest's result pointed to a much lower path or site, so its path, or its whole structure with this guest in its place, was tried too, with more rounds from any lower start. ", "definitions": "The solution energy is the cell's with the guest, less the host's and that of an atom of the guest's element. Where the host relaxed to a lower state once the guest was taken out, that state is the reference (host_settled_by_eV). The barrier is the path's top over its start, and the top over the element is the sum of those two. Any settling of the glass along the path counts in its top and end. Where the guest's resting place includes the chief moves of a still lower state, which the same cell reached once a guest was taken out in another run, that one is the reference (host_settled_in_another_run_by_eV). An element's reference is its crystal, relaxed in each functional: face-centred cubic Au. A rate is (kT/h) exp(−barrier/kT), with that prefactor assumed, for a guest that is already at the start. It ignores the hop back, and so is no rate of diffusion. Neighbours lie within 0.45 Å of the sum of the two covalent radii. Charges and volumes are Bader's, and are null where the program warned of unstable basins at or beside the guest, and for Be, whose charges proved erratic. Moments are Hirshfeld's, and in a host that is otherwise no magnet a small one on the cell alone may be an artefact. atoms_near lists those within 3.6 Å of the guest, by their x, y and z from it in Å. band is at the one k-point, and gives each image's distance of the guest from its start in Å, and its energy in eV. Of the other bands, an unfinished one was usually stopped as too high, so its top is no saddle, and one to no well ends under 0.05 eV below its top. band's_warnings are the program's own codes. estimated_change_at_a_relaxed_volume_eV comes from the pressures and the bulk modulus, and isn't included in any value.", "lab_check": "This missed its check. It rests on three loose measurements of Cu's activation energy, with a mark of 25% on average. The last probably includes the energy of solution, and our mean top over the element is 58% under it. We found no value that we could use for amorphous Ta–N, Ta–Si–N, Ti–Si–N, W–N or a carbide. In 32 scored cases in metallic glasses the same barrier was on average 53% off, and too low in all. So these single hops' barriers and rates shouldn't be taken for those of long-range diffusion. No solution energy was checked.", "known_errors": "Sites differ, so in nitrides and carbides a case's mean solution energy has a standard error of about 0.24 eV (34% of its typical size), and its mean barrier one of 0.23 eV (18%). In other hosts those are 0.16 eV (26%) and 0.18 eV (16%). A missed path leaves a barrier too high, and a missed site leaves a solution energy too high and usually its barrier too low. A settling of the glass that no run exposed counts as binding, and leaves a solution energy too low. The later rounds of the search lowered the first round's top by over 0.1 eV in 161 of 791 voids. In 5% of hops the motion across the top is chiefly the host's, so the barrier of the guest's own step may differ. In 15 cases, a search twice as hard from another seed moved 90 solution energies by a mean of 0.24 eV (31% of their mean size): 22 down and 14 up by over 0.1 eV, and at worst by 2.0. It moved 88 barriers by a mean of 0.29 eV (22% of their mean size): 22 down and 24 up by over 0.1 eV, and at worst by 2.5. It moved those 15 cases' mean barriers by a mean of 0.16 eV (12% of their mean size). Going from the one k-point to the mesh moved 1309 barriers of voids and vacancies by a mean of 0.05 eV (5% of their mean size), and a 3×3×3 mesh then moved 16 voids' barriers by a mean of 0.02 eV (1% of their mean size). VASP's r²SCAN, on the same structures, differed from 23 barriers by a mean of 0.005 eV (0.5% of their mean size). The test of a top's order left 13 voids' barriers unchanged, 12 of them in metallic glasses. Three more, in trial cells of nitrides, gave no comparison, as the repeat found a lower start. No larger cell was tried.", "the_host": {"cells": "3 periodic cells with no surface, chosen from four or five for a low energy and no strong Bragg peak, though so small a cell can be partly ordered or demixed. Learned potentials quenched them from the melt (NEP89, under 1 GPa, at about 400 K/ps; PET-MAD-S 1.6 at about 200 K/ps), with springs to keep hot anions from pairing. The learned PET-MAD-S 1.6 annealed each briefly and kept whichever of 430 or more local disturbances, swaps of unlike atoms among them, lowered it, and r²SCAN relaxed it to about zero stress. Such a glass can still settle further, and a deposited film can be more porous, less pure or crystalline.", "atoms_in_a_cell": {"Mo": 56, "N": 56}, "in_r²SCAN_without_spin": {"density_g_cm3": 7.95, "one_cell's_rough_bulk_modulus_GPa": 240, "states_at_the_Fermi_level_per_eV_and_atom": 0.39, "mean_Bader_charges_e": {"Mo": 1.4, "N": -1.4}}}, "over_the_voids": {"solution_energy_eV": {"count": 6, "r²SCAN's_range": [0.62], "r²SCAN's_standard_error": 0.29, "methods'_agreement_beyond_0.05_eV": {"on_each_member's_sign": {"agree": 6, "disagree": 0}, "on_each_pair's_order": {"agree": 15, "disagree": 0}}}, "barrier_eV": {"count": 6, "r²SCAN's_standard_error": 0.32, "methods'_agreement_beyond_0.05_eV": {"on_each_member's_sign": {"agree": 6, "disagree": 0}, "on_each_pair's_order": {"agree": 11, "disagree": 1, "too_close_to_tell": 3}}}, "top_over_the_element_eV": {"count": 6, "r²SCAN's_standard_error": 0.42, "methods'_agreement_beyond_0.05_eV": {"on_each_member's_sign": {"agree": 6, "disagree": 0}, "on_each_pair's_order": {"agree": 15, "disagree": 0}}}}, "voids": [{"cell": 1, "solution_energy_eV": {"r²SCAN": 0.62, "PBEsol": 0.12, "RPBE": 0.93}, "end_over_start_eV": {"PBEsol": 1.75, "RPBE": 1.89}, "log10_of_the_hop's_rate_per_s": {"100 °C": {"r²SCAN": -19.8, "PBEsol": -17.4, "RPBE": -18.3, "spread": 2.4}, "400 °C": {"r²SCAN": -5.0, "PBEsol": -3.6, "RPBE": -4.1, "spread": 1.4}}, "in_r²SCAN": {"start's_distance_from_the_void_Å": 1.3, "at_the_start": {"neighbours": {"Mo": {"count": 7, "shortest_Å": 2.6, "mean_Å": 2.83}}, "charge_e": -0.64, "volume_Å³": 20.5, "moment_μB": 0.0}, "host_atoms_displaced_over_1_Å_at_the_start": {"N": 3}, "rise_in_the_cell's_pressure_on_insertion_GPa": -0.18, "estimated_change_at_a_relaxed_volume_eV": {"solution_energy": 0.0, "barrier": -0.04}, "at_the_top": {"neighbours": {"Mo": {"count": 5, "shortest_Å": 2.47, "mean_Å": 2.68}, "N": {"count": 1, "shortest_Å": 2.11, "mean_Å": 2.11}}, "charge_e": -0.57, "volume_Å³": 22.7, "moment_μB": 0.0, "atoms_near": "N 1.08 -0.33 1.79; Mo -2.21 0.70 -0.84; Mo -0.75 0.11 2.48; Mo 0.33 0.41 -2.58; Mo 2.35 -1.18 0.10; N 2.19 0.36 -1.52; N -1.09 -1.44 -2.35; Mo 0.23 -2.61 -1.58; N -1.52 1.36 -2.63; N -1.32 1.93 2.47; N 3.38 0.36 1.02; Mo -1.40 -3.07 1.10"}, "moving_most_across_the_top": "the guest", "at_the_end": {"neighbours": {"Mo": {"count": 7, "shortest_Å": 2.49, "mean_Å": 2.75}, "N": {"count": 1, "shortest_Å": 2.44, "mean_Å": 2.44}}, "charge_e": -0.85, "volume_Å³": 21.9, "moment_μB": 0.0}, "jump_Å": 2.86, "neighbours_left_behind": 3, "other_atoms_that_moved_over_1_Å": ["N 1.6", "Mo 1.2"], "band": [[0.0, 0.0], [0.1, 0.08], [0.4, 0.36], [0.5, 0.46], [0.3, 0.6], [0.2, 0.65], [0.7, 1.09], [1.3, 1.98], [2.0, 2.37], [2.4, 2.16], [2.9, 1.88]], "other_bands'_tops_eV": ["2.37", "3.06 (unfinished)", "3.53 (unfinished)", "3.18 (unfinished)"], "moved_with_spin": false, "rise_in_the_cell's_pressure_from_start_to_top_GPa": 1.59}}, {"cell": 1, "solution_energy_eV": {"r²SCAN": 1.61, "PBEsol": 1.35, "RPBE": 1.71}, "barrier_eV": {"r²SCAN": 1.71, "PBEsol": 1.72, "RPBE": 1.68}, "top_over_the_element_eV": {"r²SCAN": 3.32, "PBEsol": 3.08, "RPBE": 3.39}, "end_over_start_eV": {"r²SCAN": 0.9, "PBEsol": 0.98, "RPBE": 0.99}, "log10_of_the_hop's_rate_per_s": {"100 °C": {"r²SCAN": -10.2, "PBEsol": -10.4, "RPBE": -9.9, "spread": 0.5}, "400 °C": {"r²SCAN": 0.3, "PBEsol": 0.3, "RPBE": 0.5, "spread": 0.2}}, "in_r²SCAN": {"start's_distance_from_the_void_Å": 1.4, "at_the_start": {"neighbours": {"Mo": {"count": 7, "shortest_Å": 2.65, "mean_Å": 2.91}, "N": {"count": 1, "shortest_Å": 2.38, "mean_Å": 2.38}}, "charge_e": -0.3, "volume_Å³": 20.4, "moment_μB": 0.0}, "host_atoms_displaced_over_1_Å_at_the_start": {"Mo": 1, "N": 1}, "rise_in_the_cell's_pressure_on_insertion_GPa": 2.65, "estimated_change_at_a_relaxed_volume_eV": {"solution_energy": -0.13, "barrier": 0.02}, "at_the_top": {"neighbours": {"Mo": {"count": 5, "shortest_Å": 2.73, "mean_Å": 2.93}, "N": {"count": 1, "shortest_Å": 2.26, "mean_Å": 2.26}}, "charge_e": -0.18, "volume_Å³": 22.1, "moment_μB": 0.0}, "moving_most_across_the_top": "N, 5.2 Å from the guest", "at_the_end": {"neighbours": {"Mo": {"count": 5, "shortest_Å": 2.67, "mean_Å": 2.86}, "N": {"count": 2, "shortest_Å": 2.44, "mean_Å": 2.45}}, "charge_e": -0.28, "volume_Å³": 21.9, "moment_μB": 0.0}, "jump_Å": 3.06, "neighbours_left_behind": 7, "other_atoms_that_moved_over_1_Å": ["N 1.8", "N 1.7"], "band": [[0.0, 0.0], [0.5, 0.5], [1.4, 0.83], [1.7, 0.95], [1.8, 1.27], [1.9, 1.49], [2.0, 1.56], [2.3, 1.56], [2.7, 1.66], [2.8, 1.17], [3.1, 0.9]], "other_bands'_tops_eV": ["5.17", "2.54 (unfinished)", "2.76 (unfinished)"], "moved_with_spin": false, "rise_in_the_cell's_pressure_from_start_to_top_GPa": -0.24}}, {"cell": 2, "solution_energy_eV": {"PBEsol": 1.17, "RPBE": 1.63}, "barrier_eV": {"PBEsol": 0.52, "RPBE": 0.34}, "top_over_the_element_eV": {"PBEsol": 1.69, "RPBE": 1.97}, "end_over_start_eV": {"PBEsol": -0.01}, "log10_of_the_hop's_rate_per_s": {"100 °C": {"r²SCAN": 6.2, "PBEsol": 5.8, "RPBE": 8.2, "spread": 2.4}, "400 °C": {"r²SCAN": 9.4, "PBEsol": 9.2, "RPBE": 10.6, "spread": 1.4}}, "host_settled_by_eV": {"r²SCAN": 0.27}, "in_r²SCAN": {"start's_distance_from_the_void_Å": 0.7, "at_the_start": {"neighbours": {"Mo": {"count": 7, "shortest_Å": 2.61, "mean_Å": 2.83}, "N": {"count": 2, "shortest_Å": 2.3, "mean_Å": 2.3}}, "charge_e": -0.26, "volume_Å³": 18.1, "moment_μB": 0.0}, "host_atoms_displaced_over_1_Å_at_the_start": {"N": 1}, "rise_in_the_cell's_pressure_on_insertion_GPa": 1.64, "estimated_change_at_a_relaxed_volume_eV": {"solution_energy": -0.06, "barrier": -0.13}, "at_the_top": {"neighbours": {"Mo": {"count": 6, "shortest_Å": 2.58, "mean_Å": 2.83}, "N": {"count": 1, "shortest_Å": 2.46, "mean_Å": 2.46}}, "charge_e": -0.42, "volume_Å³": 20.9, "moment_μB": 0.0}, "moving_most_across_the_top": "the guest", "at_the_end": {"neighbours": {"Mo": {"count": 7, "shortest_Å": 2.55, "mean_Å": 2.87}, "N": {"count": 1, "shortest_Å": 2.47, "mean_Å": 2.47}}, "charge_e": -0.62, "volume_Å³": 21.8, "moment_μB": 0.0, "cell's_moment_μB": 0.4}, "jump_Å": 2.21, "neighbours_left_behind": 6, "other_atoms_that_moved_over_1_Å": ["N 1.7", "Mo 1.1"], "band": [[0.0, 0.0], [0.1, 0.46], [0.2, 0.22], [0.3, -0.01], [0.4, 0.24], [0.7, 0.59], [1.3, 0.5], [2.1, 0.25], [2.1, 0.28], [2.2, 0.3], [2.2, 0.06]], "band's_warnings": ["neb_end_point"], "other_bands'_tops_eV": ["1.08", "2.99 (unfinished)", "4.37 (unfinished)"], "proposed_paths_that_gave_no_band": 1, "moved_with_spin": false, "rise_in_the_cell's_pressure_from_start_to_top_GPa": 1.49}}, {"cell": 2, "solution_energy_eV": {"r²SCAN": 1.12, "PBEsol": 0.85, "RPBE": 1.4}, "barrier_eV": {"RPBE": 2.29}, "top_over_the_element_eV": {"PBEsol": 3.57, "RPBE": 3.69}, "end_over_start_eV": {"PBEsol": 0.25, "RPBE": 0.35}, "log10_of_the_hop's_rate_per_s": {"100 °C": {"r²SCAN": -23.3, "PBEsol": -23.9, "RPBE": -18.0, "spread": 5.9}, "400 °C": {"r²SCAN": -6.9, "PBEsol": -7.3, "RPBE": -4.0, "spread": 3.3}}, "host_settled_in_another_run_by_eV": {"r²SCAN": 0.24}, "in_r²SCAN": {"start's_distance_from_the_void_Å": 1.3, "at_the_start": {"neighbours": {"Mo": {"count": 6, "shortest_Å": 2.5, "mean_Å": 2.8}, "N": {"count": 2, "shortest_Å": 2.27, "mean_Å": 2.39}}, "charge_e": -0.44, "volume_Å³": 20.2, "moment_μB": 0.0, "cell's_moment_μB": 0.9, "atoms_near": "N -1.63 1.57 0.03; Mo 1.31 -2.08 0.46; N 1.09 2.23 -0.40; Mo -2.16 0.35 1.51; Mo -1.98 0.06 -1.95; Mo 0.98 1.90 1.84; Mo 1.25 -1.41 -2.10; N 2.78 -0.86 -0.39; N 0.03 -3.06 -0.68; N -0.75 1.53 -2.67; Mo -0.66 2.98 -0.96; N 1.54 -1.30 2.55; N -2.20 -1.69 1.70; N -0.77 1.43 2.84; N -3.26 -0.33 -0.24; N 2.83 1.04 1.54; N 1.55 0.36 -3.02"}, "host_atoms_displaced_over_1_Å_at_the_start": {"Mo": 2, "N": 1}, "rise_in_the_cell's_pressure_on_insertion_GPa": 2.31, "estimated_change_at_a_relaxed_volume_eV": {"solution_energy": -0.06, "barrier": -0.12}, "at_the_top": {"neighbours": {"Mo": {"count": 7, "shortest_Å": 2.41, "mean_Å": 2.81}, "N": {"count": 2, "shortest_Å": 2.27, "mean_Å": 2.28}}, "charge_e": -0.26, "volume_Å³": 18.6, "moment_μB": 0.0, "cell's_moment_μB": 0.3}, "moving_most_across_the_top": "the guest", "at_the_end": {"neighbours": {"Mo": {"count": 7, "shortest_Å": 2.6, "mean_Å": 2.83}, "N": {"count": 3, "shortest_Å": 2.24, "mean_Å": 2.37}}, "charge_e": -0.23, "volume_Å³": 17.8, "moment_μB": 0.0, "cell's_moment_μB": 0.1}, "jump_Å": 4.84, "neighbours_left_behind": 7, "other_atoms_that_moved_over_1_Å": ["N 2.1", "N 1.3", "Mo 1.3"], "band": [[0.0, 0.0], [0.2, 0.64], [0.2, 0.83], [0.1, 1.18], [0.1, 1.28], [0.6, 1.25], [1.4, 2.05], [2.2, 2.49], [3.5, 1.57], [4.5, 0.43], [4.8, 0.34]], "band's_warnings": ["neb_end_point"], "other_bands'_tops_eV": ["3.02", "3.49 (unfinished)", "3.58 (unfinished)", "3.81 (unfinished)", "4.07 (unfinished)"], "moved_with_spin": false, "rise_in_the_cell's_pressure_from_start_to_top_GPa": 1.4}}, {"cell": 3, "solution_energy_eV": {"r²SCAN": 1.76, "PBEsol": 1.47, "RPBE": 1.92}, "barrier_eV": {"r²SCAN": 1.82, "PBEsol": 1.87, "RPBE": 1.62}, "top_over_the_element_eV": {"r²SCAN": 3.58, "PBEsol": 3.34, "RPBE": 3.54}, "end_over_start_eV": {"r²SCAN": 1.66, "PBEsol": 1.56, "RPBE": 1.37}, "log10_of_the_hop's_rate_per_s": {"100 °C": {"r²SCAN": -11.7, "PBEsol": -12.3, "RPBE": -9.0, "spread": 3.3}, "400 °C": {"r²SCAN": -0.5, "PBEsol": -0.8, "RPBE": 1.0, "spread": 1.8}}, "in_r²SCAN": {"start's_distance_from_the_void_Å": 2.1, "at_the_start": {"neighbours": {"Mo": {"count": 9, "shortest_Å": 2.58, "mean_Å": 2.94}, "N": {"count": 1, "shortest_Å": 2.23, "mean_Å": 2.23}}, "charge_e": -0.55, "volume_Å³": 19.5, "moment_μB": 0.0}, "host_atoms_displaced_over_1_Å_at_the_start": {"Mo": 1, "N": 2}, "rise_in_the_cell's_pressure_on_insertion_GPa": 2.12, "estimated_change_at_a_relaxed_volume_eV": {"solution_energy": -0.09, "barrier": -0.12}, "at_the_top": {"neighbours": {"Mo": {"count": 7, "shortest_Å": 2.52, "mean_Å": 2.9}, "N": {"count": 1, "shortest_Å": 2.44, "mean_Å": 2.44}}, "charge_e": -0.39, "volume_Å³": 20.9, "moment_μB": 0.0, "atoms_near": "N 1.53 0.75 1.76; Mo 0.53 -1.29 -2.10; N -1.17 -1.98 -1.15; Mo 0.97 2.35 0.44; Mo -2.01 -1.62 0.67; N -1.70 -0.17 2.16; N 2.41 -0.94 -1.03; N -1.06 2.26 1.38; Mo 2.97 0.58 0.19; Mo 0.10 -3.13 0.06; Mo -0.19 0.95 3.02; Mo -2.79 1.18 0.96; N -3.41 -0.49 -0.32; N -2.15 0.93 -2.57; N 2.47 2.27 -0.97"}, "moving_most_across_the_top": "the guest", "at_the_end": {"neighbours": {"Mo": {"count": 8, "shortest_Å": 2.63, "mean_Å": 2.82}, "N": {"count": 1, "shortest_Å": 2.13, "mean_Å": 2.13}}, "charge_e": -0.47, "volume_Å³": 18.8, "moment_μB": 0.0}, "jump_Å": 2.86, "neighbours_left_behind": 7, "other_atoms_that_moved_over_1_Å": ["N 1.3"], "band": [[0.0, 0.0], [0.1, 0.08], [0.1, 0.49], [0.3, 0.57], [0.9, 1.24], [1.7, 1.87], [2.6, 1.65], [2.9, 1.71]], "band's_warnings": ["neb_end_point"], "other_bands'_tops_eV": ["1.94", "2.74 (unfinished)", "2.88 (unfinished)", "4.10 (unfinished)"], "moved_with_spin": false, "rise_in_the_cell's_pressure_from_start_to_top_GPa": 1.2}}, {"cell": 3, "solution_energy_eV": {"PBEsol": 2.36, "RPBE": 2.59}, "barrier_eV": {"RPBE": 2.26}, "top_over_the_element_eV": {"PBEsol": 4.78, "RPBE": 4.85}, "end_over_start_eV": {"r²SCAN": 2.15, "PBEsol": 2.18, "RPBE": 1.93}, "log10_of_the_hop's_rate_per_s": {"100 °C": {"r²SCAN": -19.3, "PBEsol": -19.8, "RPBE": -17.7, "spread": 2.1}, "400 °C": {"r²SCAN": -4.7, "PBEsol": -5.0, "RPBE": -3.8, "spread": 1.2}}, "in_r²SCAN": {"start's_distance_from_the_void_Å": 0.6, "at_the_start": {"neighbours": {"Mo": {"count": 7, "shortest_Å": 2.69, "mean_Å": 2.84}, "N": {"count": 2, "shortest_Å": 2.48, "mean_Å": 2.5}}, "charge_e": -0.39, "volume_Å³": 18.9, "moment_μB": 0.0, "cell's_moment_μB": 1.1}, "host_atoms_displaced_over_1_Å_at_the_start": {"Mo": 1, "N": 3}, "rise_in_the_cell's_pressure_on_insertion_GPa": 2.98, "estimated_change_at_a_relaxed_volume_eV": {"solution_energy": -0.17, "barrier": -0.04}, "at_the_top": {"neighbours": {"Mo": {"count": 6, "shortest_Å": 2.66, "mean_Å": 2.91}, "N": {"count": 2, "shortest_Å": 2.01, "mean_Å": 2.01}}, "charge_e": 0.21, "volume_Å³": 17.1, "moment_μB": 0.0}, "moving_most_across_the_top": "N, 3.1 Å from the guest", "at_the_end": {"neighbours": {"Mo": {"count": 8, "shortest_Å": 2.5, "mean_Å": 2.83}, "N": {"count": 2, "shortest_Å": 2.42, "mean_Å": 2.43}}, "charge_e": -0.34, "volume_Å³": 16.9, "moment_μB": 0.0}, "jump_Å": 3.94, "neighbours_left_behind": 7, "other_atoms_that_moved_over_1_Å": ["N 1.4", "Mo 1.3", "N 1.1"], "band": [[0.0, 0.0], [0.2, 1.39], [0.7, 2.19], [0.9, 1.11], [1.3, 1.04], [1.0, 1.84], [1.1, 2.38], [1.4, 2.05], [2.9, 1.6], [3.6, 1.89], [3.9, 2.28]], "band's_warnings": ["neb_end_point"], "other_bands'_tops_eV": ["3.29", "2.59 (unfinished)"], "proposed_paths_that_gave_no_band": 1, "moved_with_spin": false, "rise_in_the_cell's_pressure_from_start_to_top_GPa": 0.39}}], "run_times": ["a search for paths on the learned potential PET-MAD-S 1.6 (113 atoms): 5,343 s on 16 vCPUs (AMD EPYC).", "r²SCAN relaxations and elastic bands in our DFT code, for a guest in a void, 21 runs (113 atoms): 30 to 116 s each on one H100.", "searches for saddles and their ends with a learned potential, and not DFT, 8 runs (113 atoms): 25 to 199 s each on one shared H100.", "a search for paths on the learned potential PET-MAD-S 1.6, 5 runs (113 atoms): 1,082 to 3,204 s each on 4 vCPUs (AMD EPYC, Intel Xeon).", "searches for lower electronic states, and single points in r²SCAN, PBEsol and RPBE, in our DFT code, 8 runs (112 to 113 atoms): 31 to 124 s each on one H100.", "r²SCAN relaxation of an element's crystal in our DFT code (1 atoms): 7 s on 8 vCPUs (AMD EPYC).", "PBEsol relaxation of an element's crystal in our DFT code (1 atoms): 7 s on 8 vCPUs (AMD EPYC).", "RPBE relaxation of an element's crystal in our DFT code (1 atoms): 7 s on 8 vCPUs (AMD EPYC).", "searches for lower electronic states, and single points in r²SCAN, PBEsol and RPBE, in our DFT code, 2 runs (112 atoms): 28 to 36 s each on one H200."]}